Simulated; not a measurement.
{"formula": "RbHgGaF6", "space_group": "P312", "property": "Bader charges", "method": {"name": "r²SCAN, with Bader's analysis of the density", "program": "our DFT code", "known_error": "In our tests on over 100 crystals, our DFT code's and VASP's mean charges of an element differed by 0.01 e in the median, and by about 0.3 e at most, in perchlorates, where our DFT code's match a calculation with all the electrons."}, "notes": ["A Bader charge is not an oxidation state: in a salt it's usually smaller, and in an alloy it also counts how the atoms share the space.", "Our own script averages the atoms' charges, and gives any maximum of the density on a bond between two like atoms of a non-metal or metalloid to those atoms.", "The values leave out spin–orbit coupling.", "The remaining notes are on the crystal's structure and ground state.", "The gap of a halide in r²SCAN is typically 25 to 35% too narrow, by our tests.", "With spin–orbit coupling a gap in r²SCAN is usually too narrow, so it needn't be nearer the real one than the gap without."], "values": {"mean_charges_e": {"Rb": 0.94, "Hg": 1.34, "Ga": 2.19, "F": -0.74}, "mean_basin_volumes_Å3": {"Rb": 27.6, "Hg": 19.6, "Ga": 6.5, "F": 16.2}}, "structure": {"cell": {"a": 5.711, "c": 5.807}, "sites": [["Rb", "1a", 0, 0, 0], ["Hg", "1d", "1/3", "2/3", 0.5], ["Ga", "1f", "2/3", "1/3", 0.5], ["F", "6l", 0.4016, 0.0524, 0.687]], "relaxed_in": "r²SCAN", "starting_structure": "a calculated one from the Alexandria database"}, "ground_state": {"method": "r²SCAN", "program": "our DFT code", "energy_above_hull_meV_per_atom": 29, "magnetic_order": "none"}, "notes_on_the_results": {"notes": ["The basins leave out 8% of the cell, where the density is under 0.001 electrons per bohr³."]}, "run_times": {"this_property": ["Our DFT code, r²SCAN single point with Bader charges (9 atoms, 7×7×7 k-mesh): 11 s on 4 vCPUs (Intel Xeon)."]}}